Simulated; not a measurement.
{"formula": "NbS2", "space_group": "R-3m", "property": "orbital make-up of the electronic states", "method": {"name": "r²SCAN+rVV10, with Löwdin's projections of the states", "program": "our DFT code", "known_error": "In our tests on 61 crystals, our DFT code and VASP agreed within 0.05 eV on a centre and 1 point on a share nine times in ten, but another choice of orbitals often changes a share by 10 to 60% of itself, and typically moves a centre by 0.1 eV, or by 0.3 for an early metal's d and 0.7 for a metal's p."}, "notes": ["Our DFT code projects the states on free atoms' orbitals, made orthogonal by Löwdin's method, and our own script averages over energy, so counts and shares are approximate.", "A shell's centre is the mean energy of the middle 80% of its filled states, over all its element's atoms, and its marks are the means around their 10% and 90% points. Its count includes its share of the bonds, so a formally empty shell has one too.", "Energies are from the Fermi level, and states are counted down to −17 eV. A shell may have gaps between its marks, so its centre is a mean and needn't be a level. Weight in a distant band can pull a mark far out, and the centre too.", "Densities of states are of both spins, and are converged to about 5%, except beside narrow peaks and in dips. Those at the Fermi level are averaged over about 0.1 eV, so beside a steep edge they take in its tail.", "The rest of the states lies in shells that aren't named, such as most elements' outer s, or in no orbital, as between the atoms. Most metals' empty p shells aren't projected on, so their neighbours' counts and shares take in part of that weight.", "The remaining notes are on the crystal's structure and ground state.", "A crystal with this formula and space group has been made, but this one began from another, predicted structure, and needn't have the same arrangement of atoms."], "caution": "The crystal's structure or ground state is in some doubt; see the notes after the results.", "structure": {"cell": {"a": 3.372, "c": 19.456}, "sites": [["Nb", "3a", 0, 0, 0], ["S", "6c", 0, 0, 0.4119]], "relaxed_in": "r²SCAN+rVV10", "starting_structure": "a calculated one from the Alexandria database"}, "values": {"filled_shells": {"Nb 4d": {"electrons_per_atom": 4.0, "centre_eV": null, "lower_mark_eV": null, "upper_mark_eV": -0.5}, "S 3p": {"electrons_per_atom": 4.4, "centre_eV": -3.71, "lower_mark_eV": -5.5, "upper_mark_eV": -1.8}}, "states_at_the_fermi_level_per_eV_per_atom": 0.63, "mean_states_per_eV_per_atom_in_ranges_from_the_fermi_level": {"−1.5 to 0 eV": 0.28, "−0.3 to 0 eV": 0.48, "0 to 0.3 eV": 0.66, "0 to 1.5 eV": 0.56}, "shares_at_the_fermi_level_percent": {"Nb 4d": 70, "S 3p": 26, "the rest": 4}, "states_at_the_fermi_level_per_eV_per_atom_of_its_element": {"Nb 4d": 1.32, "S 3p": 0.24}}, "ground_state": {"method": "r²SCAN+rVV10", "program": "our DFT code", "energy_above_hull_meV_per_atom": 72, "magnetic_order": "none"}, "notes_on_the_results": {"notes": ["Part of Nb 4d lies far down, among the s bands, which pull its lower mark down to −9.8 eV, and can pull its centre too, which comes out at −3.90 eV, so neither is given as a value.", "Within 1.5 eV of the Fermi level the density of states, per eV and atom and averaged over about 0.1 eV, is highest (0.70) at the upper end of that range. Within 1.5 eV of the Fermi level it is lowest (0.088) at −1.15 eV.", "The remaining notes are on the crystal's structure and ground state.", "The crystal lies 72 meV per atom above another structure of this formula, one from the Materials Project in space group P6_3/mmc."]}, "run_times": {"this_property": ["Our DFT code, r²SCAN+rVV10 single point with density of states (3 atoms, 12×12×12 k-mesh, 23×23×23 k-mesh for the density of states): 11 s on 16 vCPUs (Intel Xeon)."]}}